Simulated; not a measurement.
{"kind": "the pinning of a ferroelectric domain wall by a point defect", "material": "PbTiO₃", "phase": "the tetragonal perovskite (P4mm), whose non-polar parent is cubic", "condition": "a bulk crystal with a and b held at SrTiO₃'s measured lattice constant (doi:10.1007/s002690000103) and c relaxed, as in an epitaxial film", "wall": "180° wall on (100)", "defect": "Mg in place of Ti paired with a vacancy of O, neutral", "site": "at (0.5, 0.5, 0.5) and (0.5, 0, 0.5) of the non-polar parent's cell", "method": "Plane-wave PAW DFT at 0 K, with no applied field and no zero-point energy, in our DFT code, whose builds are named with the runs below. The main method is r²SCAN+rVV10, on whose forces the structures were relaxed. The periodic cell has 180 sites and two walls, and is 35 Å long. Its vectors are held at the clean cell's, midway through a step. The defect repeats every 7.8 Å along the wall, one to 65 Å², and every energy is for that area. One wall was put at 4 places, 3.9 Å apart. At each, the defect began on its own site, wherever the switching had carried that, and its diffusion wasn't searched. Deep in a domain the defect lies 9.8 Å or more from either wall. Each time DFT relaxed it, the learned potential PET-MAD then relaxed 11 shaken copies, and DFT tried the lowest other forms that it found, and those from the wall's other places, if any. A wall's stated distance leaves out any slide or lean of under a fifth of a step. At its lowest place, the host's moves and any empty site count from a clean cell whose wall lies only about there, which can shift them by 0.1 Å or more. A climbing elastic band joins each place to the next. It began on the clean wall's path, and on another too where PET-MAD found a lower one from other orders of the moving rows. The wall was held flat, so that all the rows of atoms in one plane reverse together, and PET-MAD proposed the band's steps. A wall that moves row by row meets lower barriers. The values in r²SCAN, PBEsol, LDA and HSE06 are single points on the main method's structures, which tend to agree better than separate relaxations would. In one test such points' barriers in the LDA and HSE06 changed by 15 mJ/m² with the cell's length, or about a fifth of a typical 180° wall's. Our DFT code's energies are on a shifted 3×3×1 k-mesh, where the relaxations and the images of the bands had 2×2×1, at a cutoff of 540 eV (510 in HSE06). Its search for lower electronic states was on for each of those points, which were closed shells, without spin.", "numerical_checks": "For 55 cases in AlN, GaN and ZnO, a cell of 1.5 or 2 times the area, with longer columns, changed 54 bindings by 0.012 eV on average (7% of their mean size, and 0.15 eV at most, though some under 0.04 eV rose by half or more), and one by 0.22 eV, or 46% (GaN's N vacancy with a charge of +3, which took another form in the wider cell). But the barrier through the defect, less the clean wall's, fell in 46 of the 47 that have one, on average by about 100% of its mean size, and in nine enough to change its sign. For three defects in PbTiO₃, at 2.25 times the area, those two changes were 27% and 87%. For six at HfO₂'s Pbca wall, at twice the area, they were 7% and 104%, and for a charged vacancy the second changed sign. At another of HfO₂'s (010) walls three bindings fell by 8 to 38%, most for a charged vacancy that had held the wall partway through a step. So barriers, and such bindings, hold only for the cell that is named. Other walls of fluorites, and the niobates, hadn't been compared so. In 16 cases VASP's bindings on the same structures differed by 4% on average. Three times as many shaken copies changed none of 15 defects in AlN, HfO₂ and PbTiO₃ by over 1 meV, but shakes can miss a lower form altogether. Only fluorites can have had such starts, and the method says if they did. ", "series": ["The 180° wall on (100), in PbTiO₃, a bulk crystal with a and b held at SrTiO₃'s measured lattice constant (doi:10.1007/s002690000103) and c relaxed, as in an epitaxial film, with a defect at (0.5, 0.5, 0.5) and (0.5, 0, 0.5) of the non-polar parent's cell, in a supercell of 180 sites, changing the defect"], "lab_check": "No measured barrier or binding energy was found, nor any directly measured wall energy, so those are unchecked. The check on walls' widths was missed. In the main method PbTiO₃'s 90° wall has a width 2ξ of 3.5 Å, against 10 to 15 Å imaged at room temperature (65 to 77% less), and its energy of 70 mJ/m² is 40% above an estimate from those images (both as quoted in arXiv:cond-mat/0109257). Its 180° wall on SrTiO₃'s lattice goes from −90% to +90% in 1.4 cells, against 2 to 3 (arXiv:2209.01912). BaTiO₃'s 90° wall couldn't be compared, since its unstrained tetragonal phase is unstable at 0 K. PbTiO₃'s c/a is 1.086 in the main method and 1.167 in plain r²SCAN, against 1.064 at room temperature (2 and 10% more; doi:10.1107/S2052520616005114). Fe paired with an oxygen vacancy pins walls more than Nb does, as the hardening of PZT suggests (PMC5458888).", "frame": "The wall lies in the xy plane, with the domain A above it and B below, and a step moves it upwards, so that B grows. From the non-polar parent, A's cations are shifted against its anions towards +x, and B's towards −x, and at a 90° wall both towards +z as well. A row is a line of atoms along x.", "meanings": "The binding energy is how far the lowest of the wall's places lies below the defect deep in the domain that it prefers. It's about zero or negative for a defect that repels the wall. The highest climb is the largest rise from any place to a later one as the wall passes, where steps beyond those calculated are taken to have the clean barrier.", "binding_energy_eV": {"r²SCAN+rVV10": 0.467, "r²SCAN": 0.477, "PBEsol": 0.435, "LDA": 0.503, "HSE06": 0.534}, "energy_deep_in_B_less_that_deep_in_A_eV": {"r²SCAN+rVV10": 0.001, "r²SCAN": 0.001, "PBEsol": 0.001, "LDA": 0.001, "HSE06": 0.001}, "clean_wall's_barrier_eV": {"r²SCAN+rVV10": 0.335, "r²SCAN": 0.349, "PBEsol": 0.336, "LDA": 0.379, "HSE06": 0.417}, "barrier_of_the_step_through_the_defect_upwards_and_downwards_eV": {"r²SCAN+rVV10": [0.119, 0.119], "r²SCAN": [0.125, 0.125], "PBEsol": [0.129, 0.129], "LDA": [0.155, 0.155], "HSE06": [0.165, 0.165]}, "highest_climb_to_pass_the_defect_upwards_and_downwards_eV": {"r²SCAN+rVV10": [0.802, 0.802], "r²SCAN": [0.827, 0.826], "PBEsol": [0.772, 0.771], "LDA": [0.883, 0.881], "HSE06": [0.952, 0.951]}, "agreement": "The methods agree on the sign of the defect's binding energy to the wall, and span 19% of the largest value. The methods agree on the sign of the barrier of the step through the defect, as the mean of its two directions, less the clean wall's, and span 18% of the largest value. The methods agree on the sign of the highest climb to pass the defect, in the harder direction, less the clean wall's barrier, and span 19% of the largest value.", "as_the_wall_passes": {"states": ["defect deep in A", "wall 5.0 Å below the pair's middle", "top of band 1", "wall 2.0 Å below the pair's middle", "top of band 2", "wall 2.0 Å above the pair's middle", "top of band 3", "wall 5.9 Å above the pair's middle", "defect deep in B"], "energies_eV": {"r²SCAN+rVV10": [0.0, -0.1, -0.037, -0.467, -0.348, -0.467, -0.037, -0.099, 0.001], "r²SCAN": [0.0, -0.102, -0.035, -0.477, -0.352, -0.477, -0.034, -0.101, 0.001], "PBEsol": [0.0, -0.092, -0.016, -0.435, -0.306, -0.435, -0.015, -0.091, 0.001], "LDA": [0.0, -0.108, -0.035, -0.503, -0.348, -0.502, -0.034, -0.106, 0.001], "HSE06": [0.0, -0.112, -0.028, -0.534, -0.369, -0.534, -0.028, -0.111, 0.001]}}, "in_r²SCAN+rVV10": {"clean_wall_energy_mJ_per_m2": 177, "single_domain": {"lattice_Å": {"a": 3.905, "c": 4.133}, "tensile_stress_GPa": {"a": 1.4, "c": 0.0}, "change_of_polarisation_as_the_wall_passes_by_Berry_phases_µC_per_cm2": 180.6}, "deep_in_A": {"Mg in place of Ti": {"distances_to_the_nearest_counter_ions_Å": [1.94, 2.01, 2.02, 2.02, 2.3, 4.18], "Bader_charge": 1.75}, "a vacancy of O": {"distances_of_the_nearest_counter_ions_from_the_empty_site_Å": [2.05, 2.13, 2.73, 2.73, 3.14, 3.14]}, "from_the_first_part_to_the_second_Å": [-0.29, 2.03, 0.0], "furthest_move_of_a_host_atom": "Pb, by 0.27 Å"}, "deep_in_B": {"Mg in place of Ti": {"distances_to_the_nearest_counter_ions_Å": [1.94, 2.01, 2.02, 2.02, 2.3, 4.18], "Bader_charge": 1.75}, "a vacancy of O": {"distances_of_the_nearest_counter_ions_from_the_empty_site_Å": [2.05, 2.13, 2.73, 2.73, 3.14, 3.14]}, "from_the_first_part_to_the_second_Å": [0.29, 2.03, 0.0], "furthest_move_of_a_host_atom": "Pb, by 0.27 Å"}, "at_the_lowest_of_the_wall's_places": {"Mg in place of Ti": {"distances_to_the_nearest_counter_ions_Å": [1.94, 2.0, 2.01, 2.13, 2.18, 4.12], "Bader_charge": 1.75}, "a vacancy of O": {"distances_of_the_nearest_counter_ions_from_the_empty_site_Å": [2.0, 2.14, 2.77, 2.91, 2.98, 3.08]}, "from_the_first_part_to_the_second_Å": [-0.14, 2.0, 0.0], "furthest_move_of_a_host_atom": "Pb, by 0.31 Å"}}, "from_the_last_filled_level_to_the_first_empty_one_on_the_k-mesh_deep_in_A_deep_in_B_and_at_the_lowest_place_eV": {"r²SCAN+rVV10": [2.41, 2.41, 2.42], "HSE06": [3.3, 3.3, 3.31], "with_the_walls_and_no_defect": {"r²SCAN+rVV10": 2.45, "HSE06": 3.34}}, "structure_in_r²SCAN+rVV10": {"about": "The atoms within 3.9 Å of the first-named part of the defect at the lowest of the wall's places, in Å from it.", "atoms": ["Mg 0.000 0.000 0.000", "O -0.018 -1.942 0.007", "O 0.100 0.165 -1.993", "O -0.203 0.197 1.985", "O 2.127 0.037 -0.024", "O -2.184 0.041 -0.030", "Pb 2.009 -1.529 -1.866", "Pb -1.929 -1.588 1.955", "Pb -2.260 -1.612 -1.981", "Pb 2.345 -1.738 1.879", "Pb -1.919 2.082 2.118", "Pb 1.995 2.242 -1.959", "Ti 0.010 -3.675 -0.002", "Pb 2.272 2.178 1.910", "Pb -2.257 2.154 -2.086", "Ti -0.148 0.138 -3.842", "Ti 0.154 0.102 3.856"]}, "run_times": ["r²SCAN+rVV10 relaxation of the unit cell in our DFT code, with starts or steps proposed by the learned potential PET-MAD, and its Berry phases, 2 runs (5 atoms): 31 to 37 s each on 8 vCPUs (AMD EPYC).", "r²SCAN+rVV10 relaxations and elastic bands of a clean wall in our DFT code, with starts or steps proposed by the learned potential PET-MAD (45 atoms): 1,074 s on 8 vCPUs (AMD EPYC).", "r²SCAN+rVV10 single points in our DFT code, with a search for lower electronic states (45 atoms): 263 s on 8 vCPUs (AMD EPYC).", "r²SCAN+rVV10 relaxations and elastic bands of the clean wall in the defect's cell, in our DFT code, with starts or steps proposed by the learned potential PET-MAD (180 atoms): 1,959 s on 16 vCPUs (AMD EPYC).", "r²SCAN+rVV10 relaxations of the defect with the wall at one place, in our DFT code, with starts or steps proposed by the learned potential PET-MAD, 6 runs (179 atoms): 471 to 953 s each on 16 vCPUs (AMD EPYC, AMD EPYC 9755, Intel Xeon).", "r²SCAN+rVV10 relaxations in our DFT code, where the defect's forms at the wall's places differed, from each other's: 19 s on 16 vCPUs (Intel Xeon).", "r²SCAN+rVV10 elastic bands of one step of the wall, in our DFT code, with starts or steps proposed by the learned potential PET-MAD, 3 runs (179 atoms): 756 to 1,098 s each on 16 vCPUs (AMD EPYC, Intel Xeon).", "r²SCAN+rVV10 single points in our DFT code, with a search for lower electronic states, 2 runs (179 to 180 atoms): 2,057 to 3,654 s each on 16 vCPUs (AMD EPYC, Intel Xeon 6975P-C).", "r²SCAN single points in our DFT code, with a search for lower electronic states, 2 runs (179 to 180 atoms): 1,977 to 3,223 s each on 16 vCPUs (AMD EPYC, Intel Xeon 6975P-C).", "PBEsol single points in our DFT code, with a search for lower electronic states, 2 runs (179 to 180 atoms): 1,026 to 1,201 s each on 16 vCPUs (Intel Xeon, Intel Xeon 6975P-C).", "LDA single points in our DFT code, with a search for lower electronic states, 2 runs (179 to 180 atoms): 327 to 1,063 s each on 16 vCPUs (AMD EPYC, AMD EPYC 9755).", "HSE06 single points in our DFT code, with a search for lower electronic states, 2 runs (179 to 180 atoms): 246 to 417 s each on one H100."]}